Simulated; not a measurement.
{"series": "Ni in conducting nitrides, on a non-metal's site", "what_changes": "the host", "about": "These values are gathered from the members' own records, and the series may have further members that aren't given here. A pair of members is compared in the methods that have both. The methods disagree on it if two put it in opposite orders, each by more than any stated margin, and it's otherwise too close to tell if one is within that margin. Signs are counted likewise. A percentage is null where the mean size is within the margin. Agreement between methods doesn't show that they're right.", "quantities": [{"quantity": "the solution energy from the guest's element, with the replaced atom going to its own pure element, in eV", "methods_and_checks": ["Calculated in the DFT code at 0 K, at r²SCAN's structures, which began from a learned potential's search. The other methods are single points. These solution energies haven't been checked against measurements."], "members": [{"member": "TiN (N site)", "r²SCAN": 5.61, "PBEsol": 5.38, "RPBE": 4.65, "optB86b-vdW": 5.32}, {"member": "Ti₂N (N site)", "r²SCAN": 6.26, "PBEsol": 6.4, "RPBE": 5.42, "optB86b-vdW": 6.26}, {"member": "ordered TiAlN₂ (N site)", "r²SCAN": 7.34, "PBEsol": 6.81, "RPBE": 6.11, "optB86b-vdW": 6.83}, {"member": "ordered Ti₂CN (C site)", "r²SCAN": 3.78, "PBEsol": 3.31, "RPBE": 3.38, "optB86b-vdW": 3.33}, {"member": "ordered Ti₂CN (N site)", "r²SCAN": 5.65, "PBEsol": 5.43, "RPBE": 4.66, "optB86b-vdW": 5.36}, {"member": "hexagonal VN (N site)", "r²SCAN": 7.86, "PBEsol": 7.77, "RPBE": 6.81, "optB86b-vdW": 7.58}, {"member": "ZrN (N site)", "r²SCAN": 4.84, "PBEsol": 4.9, "RPBE": 4.11, "optB86b-vdW": 4.83}, {"member": "Nb₂N (N site)", "r²SCAN": 5.35, "PBEsol": 5.6, "RPBE": 4.69, "optB86b-vdW": 5.46}, {"member": "Nb₄N₃ (N site)", "r²SCAN": 5.01, "PBEsol": 5.04, "RPBE": 4.24, "optB86b-vdW": 4.93}, {"member": "hexagonal NbN (N site)", "r²SCAN": 7.53, "PBEsol": 7.28, "RPBE": 6.48, "optB86b-vdW": 7.2}, {"member": "orthorhombic MoN (N site)", "note": "Its own record lists a doubt.", "r²SCAN": 4.26, "PBEsol": 3.87, "RPBE": 3.25, "optB86b-vdW": 3.88}, {"member": "tetragonal Mo₂N (N site)", "note": "Its own record lists a doubt.", "r²SCAN": 3.82, "PBEsol": 4.12, "RPBE": 3.16, "optB86b-vdW": 3.95}, {"member": "HfN (N site)", "r²SCAN": 4.81, "PBEsol": 4.98, "RPBE": 4.09, "optB86b-vdW": 4.87}, {"member": "Ta₂N (N site)", "r²SCAN": 5.49, "PBEsol": 5.64, "RPBE": 4.75, "optB86b-vdW": 5.5}, {"member": "Ta₄N₅ (N site)", "r²SCAN": 3.25, "PBEsol": 3.11, "RPBE": 2.6, "optB86b-vdW": 3.12}, {"member": "Ta₅N₆ (N site)", "note": "Its own record lists a doubt.", "r²SCAN": 3.12, "PBEsol": 3.21, "RPBE": 2.6, "optB86b-vdW": 3.13}, {"member": "ordered Ta₄N₃ (N site)", "note": "Its own record lists a doubt.", "r²SCAN": 4.81, "PBEsol": 4.95, "RPBE": 4.05, "optB86b-vdW": 4.79}, {"member": "ordered TiTaN₂ (N site)", "r²SCAN": 4.48, "PBEsol": 4.59, "RPBE": 3.79, "optB86b-vdW": 4.5}, {"member": "ε-TaN (N site)", "note": "Its own record lists a doubt.", "r²SCAN": 6.5, "PBEsol": 6.33, "RPBE": 5.54, "optB86b-vdW": 6.27}, {"member": "θ-TaN (N site)", "note": "Its own record lists a doubt.", "r²SCAN": 8.13, "PBEsol": 7.83, "RPBE": 6.99, "optB86b-vdW": 7.73}, {"member": "NbO-type WN (N site)", "r²SCAN": 2.96, "PBEsol": 2.96, "RPBE": 2.43, "optB86b-vdW": 2.97}, {"member": "tetragonal W₂N (N site)", "note": "Its own record lists a doubt.", "r²SCAN": 4.01, "PBEsol": 3.99, "RPBE": 3.16, "optB86b-vdW": 3.92}], "agreement": {"margin": 0.05, "all methods": {"on_each_member's_sign": {"agree": 22, "disagree": 0}, "on_each_pair's_order": {"agree": 214, "disagree": 12, "too_close_to_tell": 5}}, "PBEsol against r²SCAN": {"on_each_member's_sign": {"agree": 22, "disagree": 0}, "on_each_pair's_order": {"agree": 216, "disagree": 9, "too_close_to_tell": 6}, "mean_difference": -0.0623, "mean_absolute_difference_as_percent_of_the_mean_size": 3.7, "mean_absolute_difference_in_changes_between_members_as_percent_of_their_mean_size": 15.3}, "RPBE against r²SCAN": {"on_each_member's_sign": {"agree": 22, "disagree": 0}, "on_each_pair's_order": {"agree": 218, "disagree": 4, "too_close_to_tell": 9}, "mean_difference": -0.814, "mean_absolute_difference_as_percent_of_the_mean_size": 15.6, "mean_absolute_difference_in_changes_between_members_as_percent_of_their_mean_size": 14.0}, "optB86b-vdW against r²SCAN": {"on_each_member's_sign": {"agree": 22, "disagree": 0}, "on_each_pair's_order": {"agree": 216, "disagree": 5, "too_close_to_tell": 10}, "mean_difference": -0.143, "mean_absolute_difference_as_percent_of_the_mean_size": 3.3, "mean_absolute_difference_in_changes_between_members_as_percent_of_their_mean_size": 12.6}}}, {"quantity": "the migration barrier of the guest and a vacancy as a pair, along the easiest direction, in eV", "methods_and_checks": ["Calculated in the DFT code at 0 K, at r²SCAN's structures, which began from a learned potential's search. The other methods are single points. In compounds, activation energies were on average 51% off the measured ones, and 9 of 10 were too high. That misses our mark for the values."], "members": [{"member": "TiN (N site)", "r²SCAN": 2.82, "PBEsol": 2.72, "RPBE": 2.45, "optB86b-vdW": 2.78}, {"member": "ordered TiAlN₂ (N site)", "r²SCAN": 3.69, "PBEsol": 3.35, "RPBE": 3.2, "optB86b-vdW": 3.44}, {"member": "hexagonal VN (N site)", "note": "Its own record lists a doubt.", "r²SCAN": 3.42, "PBEsol": 3.0, "RPBE": 2.86, "optB86b-vdW": 2.97}, {"member": "ZrN (N site)", "r²SCAN": 3.09, "PBEsol": 3.05, "RPBE": 2.79, "optB86b-vdW": 3.07}, {"member": "hexagonal NbN (N site)", "r²SCAN": 2.81, "PBEsol": 2.46, "RPBE": 2.4, "optB86b-vdW": 2.49}, {"member": "HfN (N site)", "r²SCAN": 3.29, "PBEsol": 3.07, "RPBE": 3.06, "optB86b-vdW": 3.14}, {"member": "ordered TiTaN₂ (N site)", "r²SCAN": 2.74, "PBEsol": 2.79, "RPBE": 2.5, "optB86b-vdW": 2.78}, {"member": "θ-TaN (N site)", "note": "Its own record lists a doubt.", "r²SCAN": 3.37, "PBEsol": 2.91, "RPBE": 2.89, "optB86b-vdW": 2.94}], "agreement": {"margin": 0.05, "all methods": {"on_each_member's_sign": {"agree": 8, "disagree": 0}, "on_each_pair's_order": {"agree": 19, "disagree": 6, "too_close_to_tell": 3}}, "PBEsol against r²SCAN": {"on_each_member's_sign": {"agree": 8, "disagree": 0}, "on_each_pair's_order": {"agree": 19, "disagree": 5, "too_close_to_tell": 4}, "mean_difference": -0.235, "mean_absolute_difference_as_percent_of_the_mean_size": 7.8, "mean_absolute_difference_in_changes_between_members_as_percent_of_their_mean_size": 54.9}, "RPBE against r²SCAN": {"on_each_member's_sign": {"agree": 8, "disagree": 0}, "on_each_pair's_order": {"agree": 22, "disagree": 3, "too_close_to_tell": 3}, "mean_difference": -0.385, "mean_absolute_difference_as_percent_of_the_mean_size": 12.2, "mean_absolute_difference_in_changes_between_members_as_percent_of_their_mean_size": 35.8}, "optB86b-vdW against r²SCAN": {"on_each_member's_sign": {"agree": 8, "disagree": 0}, "on_each_pair's_order": {"agree": 20, "disagree": 5, "too_close_to_tell": 3}, "mean_difference": -0.203, "mean_absolute_difference_as_percent_of_the_mean_size": 6.7, "mean_absolute_difference_in_changes_between_members_as_percent_of_their_mean_size": 55.6}}}, {"quantity": "the activation energy at a fixed concentration of vacancies, in eV", "methods_and_checks": ["Calculated in the DFT code at 0 K, at r²SCAN's structures, which began from a learned potential's search. The other methods are single points. In compounds, activation energies were on average 51% off the measured ones, and 9 of 10 were too high. That misses our mark for the values."], "members": [{"member": "TiN (N site)", "r²SCAN": 2.79, "PBEsol": 2.68, "RPBE": 2.42, "optB86b-vdW": 2.75}, {"member": "ordered TiAlN₂ (N site)", "r²SCAN": 2.63, "PBEsol": 2.6, "RPBE": 2.34, "optB86b-vdW": 2.6}, {"member": "hexagonal VN (N site)", "note": "Its own record lists a doubt.", "r²SCAN": 2.47, "PBEsol": 2.25, "RPBE": 2.1, "optB86b-vdW": 2.25}, {"member": "ZrN (N site)", "r²SCAN": 3.04, "PBEsol": 2.99, "RPBE": 2.75, "optB86b-vdW": 3.02}, {"member": "hexagonal NbN (N site)", "r²SCAN": 2.01, "PBEsol": 1.68, "RPBE": 1.65, "optB86b-vdW": 1.75}, {"member": "HfN (N site)", "r²SCAN": 3.21, "PBEsol": 2.96, "RPBE": 2.96, "optB86b-vdW": 3.03}, {"member": "ordered TiTaN₂ (N site)", "r²SCAN": 2.55, "PBEsol": 2.2, "RPBE": 2.13, "optB86b-vdW": 2.3}, {"member": "θ-TaN (N site)", "note": "Its own record lists a doubt.", "r²SCAN": 2.19, "PBEsol": 1.9, "RPBE": 1.85, "optB86b-vdW": 1.95}], "agreement": {"margin": 0.05, "all methods": {"on_each_member's_sign": {"agree": 8, "disagree": 0}, "on_each_pair's_order": {"agree": 26, "disagree": 0, "too_close_to_tell": 2}}, "PBEsol against r²SCAN": {"on_each_member's_sign": {"agree": 8, "disagree": 0}, "on_each_pair's_order": {"agree": 26, "disagree": 0, "too_close_to_tell": 2}, "mean_difference": -0.204, "mean_absolute_difference_as_percent_of_the_mean_size": 7.8, "mean_absolute_difference_in_changes_between_members_as_percent_of_their_mean_size": 30.8}, "RPBE against r²SCAN": {"on_each_member's_sign": {"agree": 8, "disagree": 0}, "on_each_pair's_order": {"agree": 27, "disagree": 0, "too_close_to_tell": 1}, "mean_difference": -0.336, "mean_absolute_difference_as_percent_of_the_mean_size": 12.9, "mean_absolute_difference_in_changes_between_members_as_percent_of_their_mean_size": 13.5}, "optB86b-vdW against r²SCAN": {"on_each_member's_sign": {"agree": 8, "disagree": 0}, "on_each_pair's_order": {"agree": 26, "disagree": 0, "too_close_to_tell": 2}, "mean_difference": -0.155, "mean_absolute_difference_as_percent_of_the_mean_size": 5.9, "mean_absolute_difference_in_changes_between_members_as_percent_of_their_mean_size": 25.0}}}, {"quantity": "the binding energy of the lowest pair of the guest and a vacancy, positive where they attract, in eV", "methods_and_checks": ["Calculated in the DFT code at 0 K, at r²SCAN's structures, which began from a learned potential's search. The other methods are single points. In compounds, activation energies were on average 51% off the measured ones, and 9 of 10 were too high. That misses our mark for the values."], "members": [{"member": "TiN (N site)", "r²SCAN": 0.03, "PBEsol": 0.04, "RPBE": 0.03, "optB86b-vdW": 0.03}, {"member": "ordered TiAlN₂ (N site)", "r²SCAN": 1.06, "PBEsol": 0.75, "RPBE": 0.86, "optB86b-vdW": 0.83}, {"member": "hexagonal VN (N site)", "note": "Its own record lists a doubt.", "r²SCAN": 0.95, "PBEsol": 0.75, "RPBE": 0.75, "optB86b-vdW": 0.72}, {"member": "ZrN (N site)", "r²SCAN": 0.06, "PBEsol": 0.06, "RPBE": 0.04, "optB86b-vdW": 0.05}, {"member": "hexagonal NbN (N site)", "r²SCAN": 0.81, "PBEsol": 0.78, "RPBE": 0.75, "optB86b-vdW": 0.74}, {"member": "HfN (N site)", "r²SCAN": 0.09, "PBEsol": 0.11, "RPBE": 0.1, "optB86b-vdW": 0.12}, {"member": "ordered TiTaN₂ (N site)", "r²SCAN": 0.19, "PBEsol": 0.59, "RPBE": 0.37, "optB86b-vdW": 0.48}, {"member": "θ-TaN (N site)", "note": "Its own record lists a doubt.", "r²SCAN": 1.18, "PBEsol": 1.01, "RPBE": 1.04, "optB86b-vdW": 0.99}], "agreement": {"margin": 0.05, "all methods": {"on_each_member's_sign": {"agree": 6, "disagree": 0, "too_close_to_tell": 2}, "on_each_pair's_order": {"agree": 23, "disagree": 0, "too_close_to_tell": 5}}, "PBEsol against r²SCAN": {"on_each_member's_sign": {"agree": 7, "disagree": 0, "too_close_to_tell": 1}, "on_each_pair's_order": {"agree": 23, "disagree": 0, "too_close_to_tell": 5}, "mean_difference": -0.035, "mean_absolute_difference_as_percent_of_the_mean_size": 26.1, "mean_absolute_difference_in_changes_between_members_as_percent_of_their_mean_size": 40.9}, "RPBE against r²SCAN": {"on_each_member's_sign": {"agree": 6, "disagree": 0, "too_close_to_tell": 2}, "on_each_pair's_order": {"agree": 25, "disagree": 0, "too_close_to_tell": 3}, "mean_difference": -0.0537, "mean_absolute_difference_as_percent_of_the_mean_size": 18.5, "mean_absolute_difference_in_changes_between_members_as_percent_of_their_mean_size": 25.7}, "optB86b-vdW against r²SCAN": {"on_each_member's_sign": {"agree": 6, "disagree": 0, "too_close_to_tell": 2}, "on_each_pair's_order": {"agree": 25, "disagree": 0, "too_close_to_tell": 3}, "mean_difference": -0.0513, "mean_absolute_difference_as_percent_of_the_mean_size": 24.0, "mean_absolute_difference_in_changes_between_members_as_percent_of_their_mean_size": 34.3}}}]}